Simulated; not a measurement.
{"formula": "EuB4O7", "space_group": "Pmn2_1", "property": "electronic permittivity and Born charges", "method": {"name": "HSE06 perturbation theory, with the ions held, on the structure from r²SCAN, in its magnetic order", "program": "dft", "known_error": "In our tests of HSE06 on 15 magnetic insulators, beside four in which it gave no value or didn't finish, the electronic permittivity was typically 6% from the measured one, and no crystal's mean error was much over 10%, except in two compounds of Eu, whose values were 20 and 51% too high."}, "notes": ["The indices and the reflectance, at normal incidence, hold well below the gap and above the vibrations, and the polarisability is by Clausius and Mossotti's relation. A single permittivity is a mean over directions, and the single index and the reflectance follow from the mean electronic permittivity. The principal indices are listed lowest first, and the birefringence is their spread.", "Tensors have x along a and y in the plane of a and b, and a Born tensor is that of the atom at its site's listed position, with a row for each direction of the field. An element's sites are numbered in the structure's order.", "The structure's stability wasn't tested in HSE06.", "The remaining notes are on the crystal's structure and ground state.", "r²SCAN can make the volume of a compound of divalent Eu 5% too small.", "r²SCAN puts europium's filled 4f states too high, so the real gap may be much wider than r²SCAN's.", "r²SCAN can choose the wrong magnetic order, or give one to a crystal that really has none."], "caution": "The crystal's structure or ground state is in some doubt; see the notes after the results.", "values": {"electronic_permittivity": 3.16, "refractive_index": 1.78, "principal_refractive_indices": [1.778, 1.778, 1.78], "birefringence": 0.002, "reflectance_below_the_gap": 0.078, "electronic_polarisability_Å3_per_formula_unit": 10.1, "electronic_permittivity_tensor": [[3.16, 0, 0], [0, 3.16, 0], [0, 0, 3.17]], "born_charges_e": [{"site": "Eu", "mean": 2.71, "tensor": [[2.65, 0, 0], [0, 2.78, -0.05], [0, -0.06, 2.7]]}, {"site": "B1", "mean": 2.56, "tensor": [[2.61, -0.07, -0.15], [0.06, 2.62, -0.06], [0.05, 0.03, 2.46]]}, {"site": "B2", "mean": 2.54, "tensor": [[2.63, -0.1, 0.07], [-0.23, 2.42, -0.08], [-0.09, 0, 2.56]]}, {"site": "O1", "mean": -1.84, "tensor": [[-2.59, 0, 0], [0, -1.5, -0.15], [0, -0.15, -1.43]]}, {"site": "O2", "mean": -1.82, "tensor": [[-1.84, -0.18, 0.41], [-0.21, -1.54, 0.32], [0.39, 0.26, -2.08]]}, {"site": "O3", "mean": -1.87, "tensor": [[-1.88, 0.47, 0.15], [0.57, -2.27, 0.13], [0.06, 0.13, -1.48]]}, {"site": "O4", "mean": -1.84, "tensor": [[-1.55, -0.37, -0.3], [-0.37, -1.88, 0.2], [-0.34, 0.12, -2.1]]}]}, "structure": {"cell": {"a": 10.723, "b": 4.43, "c": 4.237}, "sites": [["Eu", "2a", 0, 0.2101, 0], ["B", "4b", 0.1216, 0.6739, 0.4721], ["B", "4b", 0.2489, 0.822, 0.9969], ["O", "2a", 0, 0.7723, 0.5786], ["O", "4b", 0.1355, 0.7264, 0.1361], ["O", "4b", 0.1415, 0.3572, 0.544], ["O", "4b", 0.2222, 0.8681, 0.64]], "relaxed_in": "r²SCAN", "starting_structure": "a measured one from the Crystallography Open Database"}, "ground_state": {"method": "r²SCAN", "program": "dft", "energy_above_hull_meV_per_atom": 0, "magnetic_order": "ferromagnetic", "kind_of_order_is_decided_in_this_method": false}, "notes_on_the_results": {"notes": ["The remaining notes are on the crystal's structure and ground state.", "Going by its formulas, the lowest mixture of competing phases holds more trivalent Eu than the crystal does. r²SCAN binds that ion too weakly, and so puts the crystal too low against that mixture.", "The magnetic order is undecided, since the lowest states are too close to rank with confidence.", "The gap depends on the order: in r²SCAN and on the same k-points, another state, with opposed spins and no net moment, has a gap that is 0.21 eV wider."]}, "run_times": {"this_property": ["HSE06 single point (24 atoms, 24 k-points, spin-polarised): 29 s on 16 vCPUs (AMD EPYC).", "HSE06 DFPT permittivity and Born charges with their ground state (24 atoms, 24 k-points, further k-points of its own for the field's response, spin-polarised): 5.5 min on 16 vCPUs (AMD EPYC).", "Together these used 95 vCPU-minutes."]}}